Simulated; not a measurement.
{"formula": "Se2F", "space_group": "P1", "property": "piezoelectric response", "method": {"name": "r²SCAN+rVV10, from the Berry phases and stresses of strained cells, the Born charges and the vibrations at Γ, at 0 K, with the response to a field in r²SCAN", "program": "dft", "known_error": "In our tests of r²SCAN on three crystals like wurtzite, d₃₃ was 2 to 20% from the measured one, and a soft crystal's coefficients, or those whose electrons' and atoms' parts largely cancel, can be much further off."}, "notes": ["The coefficients are the independent ones of one domain, in Voigt's notation, with x along a and y in the plane of a and b. e is for a held strain, and d for a free crystal. Both change sign in the inverted crystal.", "The remaining notes are on the crystal's structure and ground state.", "The gap in r²SCAN+rVV10 is typically 20 to 30% too narrow, by our tests."], "caution": "The crystal's structure or ground state is in some doubt; see the notes after the results.", "structure": {"cell": {"a": 4.724, "b": 5.588, "c": 6.202, "alpha": 113.95, "beta": 93.83, "gamma": 113.12}, "sites": [["Se", "1a", 0, 0, 0], ["Se", "1a", 0.1832, 0.7511, 0.6529], ["Se", "1a", 0.4754, 0.425, 0.17], ["Se", "1a", 0.7192, 0.2898, 0.4247], ["F", "1a", 0.2853, 0.5592, 0.8175], ["F", "1a", 1.0333, 0.8986, 0.4697]], "relaxed_in": "r²SCAN+rVV10", "starting_structure": "a calculated one from the Alexandria database"}, "values": {"largest_longitudinal_e_C_per_m2": 0.63, "largest_longitudinal_d_pC_per_N": 17.2, "largest_shear_d_pC_per_N": null, "size_of_hydrostatic_d_pC_per_N": 16.4, "largest_longitudinal_g_mV_m_per_N": null, "largest_thickness_coupling_k2_percent": 4.7, "largest_shear_thickness_coupling_k2_percent": 4.5, "largest_clamped_film_e31f_C_per_m2": 0.4, "largest_harvesting_figure_GPa": 1.7, "e_C_per_m2": {"e11": 0.17, "e12": 0.1, "e13": 0.38, "e14": 0.1, "e15": -0.12, "e16": 0.04, "e21": -0.13, "e22": -0.01, "e23": -0.25, "e24": 0.02, "e25": -0.05, "e26": 0.0, "e31": 0.03, "e32": -0.21, "e33": -0.15, "e34": -0.29, "e35": 0.26, "e36": -0.02}, "d_pC_per_N": null}, "ground_state": {"method": "r²SCAN+rVV10", "program": "dft", "energy_above_hull_meV_per_atom": 96, "magnetic_order": "none"}, "notes_on_the_results": {"notes": ["Elastic constants, with the atoms free and no field: C₁₁ = 25.9, C₁₂ = 12.8, C₁₃ = 17.2, C₂₂ = 23.4, C₂₃ = 15.7, C₃₃ = 42.6, C₄₄ = 15.0, C₅₅ = 21.0 and C₆₆ = 10.4 GPa, among others.", "The longitudinal e is largest in size along (x, y, z) = (−0.47, 0.36, 0.81), at −0.63 C/m². Of that, −0.16 comes from the electrons with the atoms held, and −0.47 from the atoms' shifts, to which the vibration at 161 cm⁻¹ (55% F and 45% Se, by kinetic energy) gives −0.36.", "A plate's most nearly longitudinal thickness vibration has a coupling k² of up to 4.7%, with the plate's normal along (x, y, z) = (−0.57, 0.29, 0.77). Along it, the static permittivity with the cell held is 23.0, and the stiffness against stretching is 39 GPa. A shear thickness vibration's k² is up to 4.5%, with the normal along (x, y, z) = (0.00, −0.05, 1.00). Its motion is along (x, y, z) = (0.75, −0.60, −0.28), with an e of 0.40 C/m² in size and a stiffness at zero field of 20.0 GPa. The static permittivity along that normal is 19.3.", "In a film that its substrate holds in the plane, the transverse coefficient e₃₁,f, which is the charge on its faces for a stretch in the plane, is up to 0.40 C/m² in size, with the film's normal along (x, y, z) = (−0.86, 0.47, 0.21). With that normal, e₃₁,f is −0.40 C/m² for a stretch along (x, y, z) = (0.26, 0.06, 0.96), against −0.17 for one across that. Of the −0.40, −0.11 comes from the electrons with the atoms held, and −0.29 from the atoms' shifts, to which the vibration at 70 cm⁻¹ (68% Se and 32% F, by kinetic energy) gives −0.31. The harvesting figure e₃₁,f²/ε is up to 1.7 GPa, with the normal along (x, y, z) = (0.20, 0.95, −0.25), where e₃₁,f is 0.30 C/m² in size and the film's relative permittivity is 6.0.", "The strain coefficients d are too unsure to count one by one, since together they would change by more than a quarter with C₁₁, C₂₂, … C₆₆ each 1 GPa stiffer and the vibrations stiffer by their likely error. Most of that change comes from the elastic constants. So stiffened, a plate's largest voltage coefficient g would be 123 mV m/N and the largest shear coefficient would be 31.6 pC/N. The largest longitudinal d is less sensitive, and is 17.2 pC/N in size, with the field along (x, y, z) = (−0.28, 0.48, 0.83). The hydrostatic coefficient, which is the polarisation that an equal pressure on all sides gives, is less sensitive, and is 16.4 pC/N in size.", "Those oversensitive figures came out as follows: a plate's largest g 172.7 mV m/N and the largest shear coefficient 46.1 pC/N.", "The remaining notes are on the crystal's structure and ground state.", "The crystal's relaxation moved far from the starting structure."]}, "run_times": {"this_property": ["r²SCAN+rVV10 finite-difference Γ-point phonons with their ground state (6 atoms, 210 k-points): 2.8 min on 16 vCPUs (Intel Xeon).", "r²SCAN DFPT permittivity and Born charges with their ground state (6 atoms, 210 k-points, further k-points of its own for the field's response): 83 s on 16 vCPUs (Intel Xeon).", "r²SCAN+rVV10 single point with Berry-phase polarisation, 13 runs (6 atoms, 252 k-points): 35 to 47 s each on 4 vCPUs (Intel Xeon), summing to 9.4 min.", "Together these used 1.7 vCPU-hours."]}}